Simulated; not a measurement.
{"formula": "LaCmO2Cl2", "space_group": "P4mm", "property": "relaxed structure and formation energy", "method": {"name": "r²SCAN", "program": "dft", "known_error": "On compounds of Pa to Cm in our tests, with or without rVV10, it missed over 50 measured formation enthalpies by 0.07 to 0.08 eV per atom and 147 volumes by 2.2% on average."}, "notes": ["DFT took every step of the relaxation. No distortion of lower symmetry was looked for, except any that an order of spins or orbitals brings, so the crystal may be unstable against one.", "The values with spin–orbit coupling rest on a further run, with no atom moved and the spins started along c. All the others leave it out. With Pa to Cm we haven't tested the coupling's effect on the formation energy against measurement, and it can differ much between functionals and between programs.", "The hull is built from a list of measured and predicted phases of these elements, in the same method. Most of those were relaxed by a learned potential and then loosely by DFT, which in a few left the potential's cell as it was.", "In our tests the cohesive energies of Th to Cm missed by up to 1 eV per atom.", "The density takes Cm's mass number as 247.", "A label such as Cl1 counts that element's sites, in the structure's order.", "Our list of phases has no other structure of this formula, so none was compared.", "Nearly all the compounds of Cm from which the hull is built are copies of like elements' compounds, so a missing competing phase is likelier than usual.", "Curium has no stable isotope, so this crystal is radioactive.", "Its gap is called direct or indirect in the zone of the magnetic cell, which is twice as large as the crystal's primitive cell and folds its bands.", "The gap in r²SCAN is typically 20 to 30% too narrow, by our tests.", "With spin–orbit coupling a gap in r²SCAN is usually too narrow, so it needn't be nearer the real one than the gap without.", "r²SCAN can choose the wrong magnetic order, or give one to a crystal that really has none."], "values": {"formation_energy_eV_per_atom": -3.382, "energy_above_hull_meV_per_atom": 7, "cohesive_energy_eV_per_atom": 6.05, "band_gap_eV": 4.16, "gap_is_direct": false, "least_direct_gap_eV": 4.29, "density_g_per_cm3": 7.17, "volume_Å3_per_atom": 18.87, "magnetic_order": "antiferromagnetic", "kind_of_order_is_decided_in_this_method": true, "net_moment_μB_per_formula_unit": 0.0, "formation_energy_with_spin_orbit_eV_per_atom": -3.368, "band_gap_with_spin_orbit_eV": 3.6, "dimensions_of_bonding": 3, "is_polar": true, "nearest_neighbours_Å": {"Cm–O": 2.34, "La–O": 2.38, "Cm–Cl": 3.12, "La–Cl": 3.15}, "neighbours": {"La": "4 O at 2.38 Å and 5 Cl (1 at 3.15 and 4 at 3.17 Å) [1 more Cl at 3.73 Å]", "Cm": "4 O at 2.34 Å and 5 Cl (1 at 3.12 and 4 at 3.16 Å) [1 more Cl at 3.76 Å]", "O": "2 Cm at 2.34 Å and 2 La at 2.38 Å", "Cl1": "1 La at 3.15 Å and 4 Cm at 3.16 Å", "Cl2": "1 Cm at 3.12 Å and 4 La at 3.17 Å"}, "shortest_distances_of_other_pairs_Å": {"La–Cm": 3.74}, "lowest_mixture_of_other_formulas": [{"formula": "CmOCl", "space_group": "P4/nmm", "share_of_atoms": 0.5, "formation_energy_eV_per_atom": -3.267, "structure_is_by_analogy": true}, {"formula": "LaOCl", "space_group": "P4/nmm", "share_of_atoms": 0.5, "formation_energy_eV_per_atom": -3.51, "structure_is_from": "the Materials Project"}], "energy_above_that_mixture_meV_per_atom": 7}, "structure": {"cell": {"a": 4.056, "c": 6.883}, "sites": [["La", "1a", 0, 0, 0], ["Cm", "1b", 0.5, 0.5, 0.3493], ["O", "2c", 0.5, 0, 0.1802], ["Cl", "1a", 0, 0, 0.5419], ["Cl", "1b", 0.5, 0.5, 0.8026]], "relaxed_in": "r²SCAN", "before_relaxation": {"source": "a guess, made by putting other elements into another crystal's structure, with its cell estimated from like compounds, by learned potentials and a fit to DFT's volumes", "space_group": "P4mm", "cell": {"a": 4.031, "c": 6.898}, "sites": [["La", "1a", 0, 0, 0], ["Cm", "1b", 0.5, 0.5, 0.3447], ["O", "2c", 0.5, 0, 0.1826], ["Cl", "1a", 0, 0, 0.5411], ["Cl", "1b", 0.5, 0.5, 0.8017]]}}, "notes_on_the_results": {"notes": ["Through its 4 O and 5 Cl, La shares faces with 4 La, edges with 8 Cm, and corners with 4 La. Through its 4 O and 5 Cl, Cm shares faces with 4 Cm, edges with 8 La, and corners with 4 Cm.", "The formation energy is relative to double hcp La, antiferromagnetic distorted double hcp Cm, O₂ molecules and Cl₂ molecules.", "The relaxed crystal is itself among the listed phases, one built by analogy with a form of LaGdO₂Cl₂."]}, "run_times": {"relaxation_and_ground_state": ["r²SCAN single point, 11 runs (spin-polarised): from 7 s (12 atoms, 36 k-points, light settings) to 60 s (12 atoms, 192 k-points) on 4 vCPUs, summing to 3.5 min.", "r²SCAN relaxation (6 atoms, 96 k-points, spin-polarised, 7 steps): 40 s on 4 vCPUs (AMD EPYC).", "r²SCAN single point with band energies, 2 runs (12 atoms, 192 k-points, spin-polarised): 31 s (bands at 18 k-points) and 42 s (bands at 46 k-points) on 16 vCPUs (Intel Xeon).", "r²SCAN single point with band energies (12 atoms, 36 k-points, bands at 10 k-points, spin-polarised): 54 s on 4 vCPUs (Intel Xeon).", "r²SCAN+SOC single point with band energies, 2 runs (12 atoms, 36 k-points): 60 s (bands at 10 k-points) and 3.8 min (with a search for the band edges over many further k-points) on 16 vCPUs (Intel Xeon).", "Together these used 1.9 vCPU-hours."]}}